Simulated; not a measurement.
{"formula": "Li4CoTiO6", "space_group": "C2", "property": "electric field gradients and quadrupole couplings", "method": {"name": "r²SCAN+U (U = 2.3 eV on Co and 1.4 eV on Ti)", "program": "dft", "known_error": "In our tests on 74 crystals, none a known magnet or with a U, 83 quadrupole couplings lay typically 10% from the measured ones, but small ones can be far off, and in four salts with nearly degenerate d orbitals Fe's Mössbauer splittings were mostly 1.6 to 3 times too large."}, "notes": ["The gradients are for atoms at rest. Vzz is the tensor's principal value of largest size. A coupling is the size of eQVzz/h, for the isotope's tabulated quadrupole moment Q (Stone, IAEA, INDC(NDS)-0833, 2021). A site's number counts its element's sites in the structure's order.", "The gradients are those of the magnetic state, whose order, uneven filling of the orbitals or slight distortion can give a site a gradient or an asymmetry that the structure's symmetry forbids. Where it makes a site's atoms differ, the largest is given. An NQR line leaves out the hyperfine field of that order, which would split it.", "The remaining notes are on the crystal's structure and ground state.", "In our tests on oxides, the gap in r²SCAN with a U missed measured ones by 0.5 eV on average, and was about as often too wide as too narrow.", "r²SCAN+U can choose the wrong magnetic order, or give one to a crystal that really has none."], "caution": "The crystal's structure or ground state is in some doubt; see the notes after the results.", "structure": {"cell": {"a": 4.95, "b": 8.605, "c": 5.028, "beta": 109.2}, "sites": [["Li", "2a", 0, 0, 0], ["Li", "2a", 0, 0.3226, 0], ["Li", "2a", 0, 0.6828, 0], ["Li", "2b", 0, 0.1649, 0.5], ["Co", "2b", 0, 0.8324, 0.5], ["Ti", "2b", 0, 0.5001, 0.5], ["O", "4c", 0.2184, 0.6697, 0.7309], ["O", "4c", 0.2392, 0.8412, 0.276], ["O", "4c", 0.2544, 0.4836, 0.2744]], "relaxed_in": "r²SCAN+U (U = 2.3 eV on Co and 1.4 eV on Ti)", "starting_structure": "a calculated one from the Open Quantum Materials Database"}, "values": {"sites": {"Li1": {"Vzz_1e21_V_per_m2": -0.031, "asymmetry": 0.77, "isotope": "7Li", "quadrupole_coupling_size_MHz": 0.03, "highest_NQR_line_MHz": 0.016}, "Li2": {"Vzz_1e21_V_per_m2": 0.146, "asymmetry": 0.4, "isotope": "7Li", "quadrupole_coupling_size_MHz": 0.141, "highest_NQR_line_MHz": 0.072}, "Li3": {"Vzz_1e21_V_per_m2": -0.124, "asymmetry": 0.23, "isotope": "7Li", "quadrupole_coupling_size_MHz": 0.12, "highest_NQR_line_MHz": 0.061}, "Li4": {"Vzz_1e21_V_per_m2": 0.021, "asymmetry": 0.34, "isotope": "7Li", "quadrupole_coupling_size_MHz": 0.021, "highest_NQR_line_MHz": 0.01}, "Co": {"Vzz_1e21_V_per_m2": 14.8, "asymmetry": 0.16, "Vzz_axis": "at 53° to its shortest bond (to O)", "isotope": "59Co", "quadrupole_coupling_size_MHz": 150, "highest_NQR_line_MHz": 32.1}, "Ti": {"Vzz_1e21_V_per_m2": 1.61, "asymmetry": 0.06, "isotope": "49Ti", "quadrupole_coupling_size_MHz": 9.62, "highest_NQR_line_MHz": 2.06}, "O1": {"Vzz_1e21_V_per_m2": 8.48, "asymmetry": 0.25, "isotope": "17O", "quadrupole_coupling_size_MHz": 5.25, "highest_NQR_line_MHz": 1.56}, "O2": {"Vzz_1e21_V_per_m2": 8.68, "asymmetry": 0.16, "isotope": "17O", "quadrupole_coupling_size_MHz": 5.38, "highest_NQR_line_MHz": 1.6}, "O3": {"Vzz_1e21_V_per_m2": 9.05, "asymmetry": 0.31, "isotope": "17O", "quadrupole_coupling_size_MHz": 5.6, "highest_NQR_line_MHz": 1.65}}}, "ground_state": {"method": "r²SCAN+U", "program": "dft", "energy_above_hull_meV_per_atom": 17, "magnetic_order": "antiferromagnetic"}, "notes_on_the_results": {"notes": ["By Löwdin's projections, Co's d orbitals hold 7.08 electrons, and dxy + dx²−y² − (dxz + dyz)/2 − dz² is +0.49, with z along the axis of Vzz. These counts move charge from anions to cations, so they compare only between sites with like neighbours, and to about 0.03 electron. A positive imbalance makes Vzz more positive, but uneven p orbitals, which aren't counted, often outweigh it.", "The remaining notes are on the crystal's structure and ground state.", "The electrons with a U may settle in several states, and this is the lowest that a search found in this cell."]}, "run_times": {"this_property": ["r²SCAN+U single point with electric field gradients (24 atoms, 224 k-points, spin-polarised): 90 s on 16 vCPUs (Intel Xeon).", "r²SCAN+U single point (24 atoms, 224 k-points, spin-polarised): 83 s on 16 vCPUs (Intel Xeon).", "Together these used 46 vCPU-minutes."]}}